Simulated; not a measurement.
{"formula": "C15H13BrN2O", "space_group": "P2_1", "property": "Bader charges", "method": {"name": "r²SCAN+rVV10, with Bader's analysis of the density", "program": "our DFT code", "known_error": "In our tests on over 100 crystals, our DFT code's and VASP's mean charges of an element differed by 0.01 e in the median, and by about 0.3 e at most, in perchlorates, where our DFT code's match a calculation with all the electrons."}, "notes": ["Sites are numbered by element in the order of the structure's list, and are given only where an element's atoms differ by 0.05 e or more.", "A Bader charge is not an oxidation state: in a salt it's usually smaller, and in an alloy it also counts how the atoms share the space.", "Our own script averages the atoms' charges, and gives any maximum of the density on a bond between two like atoms of a non-metal or metalloid to those atoms.", "The remaining notes are on the crystal's structure and ground state.", "In a crystal of molecules, the gap in r²SCAN+rVV10 was typically 35 to 45% narrower than by G₀W₀ in our tests."], "structure": {"cell": {"a": 6.516, "b": 7.793, "c": 12.976, "beta": 97.6}, "sites": [["C", "2a", 0.0282, 0.0083, 0.3088], ["C", "2a", 0.0513, 0.4632, 0.3013], ["C", "2a", 0.0908, 0.3185, 0.8722], ["C", "2a", 0.1165, 0.8613, 0.1574], ["C", "2a", 0.1084, 0.5637, 0.3887], ["C", "2a", 0.1257, 0.3301, 0.1374], ["C", "2a", 0.1509, 0.2204, 0.9729], ["C", "2a", 0.1757, 0.9557, 0.2473], ["C", "2a", 0.1787, 0.4661, 0.72], ["C", "2a", 0.1904, 0.4329, 0.23], ["C", "2a", 0.238, 0.372, 0.8102], ["C", "2a", 0.307, 0.6315, 0.4045], ["C", "2a", 0.3222, 0.0901, 0.9613], ["C", "2a", 0.3909, 0.5, 0.249], ["C", "2a", 0.4499, 0.5998, 0.3362], ["H", "2a", -0.006, 0.2445, 0.1405], ["H", "2a", -0.0001, 0.5895, 0.4433], ["H", "2a", 0.017, 0.1439, 0.989], ["H", "2a", 0.1036, 0.9099, 0.7133], ["H", "2a", 0.0749, 0.0827, 0.3786], ["H", "2a", 0.2314, 0.8192, 0.1095], ["H", "2a", 0.2939, 0.5066, 0.6719], ["H", "2a", 0.3373, 0.9885, 0.2696], ["H", "2a", 0.3997, 0.3392, 0.8321], ["H", "2a", 0.3727, 0.5444, 0.0111], ["H", "2a", 0.3954, 0.1531, 0.6491], ["H", "2a", 0.449, 0.7444, 0.9617], ["H", "2a", 0.5008, 0.4719, 0.1954], ["O", "2a", 0.2775, 0.9527, 0.9159], ["N", "2a", 0.2188, 0.3387, 0.0569], ["N", "2a", 0.4847, 0.6318, -0.0002], ["Br", "2a", 0.3895, 0.7729, 0.5216]], "relaxed_in": "r²SCAN+rVV10", "starting_structure": "a measured one from the Crystallography Open Database"}, "values": {"mean_charges_e": {"C": 0.15, "H": 0.13, "O": -1.26, "N": -1.31, "Br": -0.09}, "charges_of_unlike_sites_e": {"C1": -0.04, "C2": -0.02, "C3": -0.02, "C4": -0.04, "C5": 0.02, "C6": 0.75, "C7": 0.37, "C8": -0.03, "C9": -0.05, "C10": 0.0, "C11": -0.05, "C12": -0.12, "C13": 1.55, "C14": -0.04, "C15": 0.0, "H1": 0.08, "H2": 0.06, "H3": 0.04, "H4": 0.08, "H5": 0.05, "H6": 0.05, "H7": 0.05, "H8": 0.04, "H9": 0.05, "H10": 0.49, "H11": 0.07, "H12": 0.5, "H13": 0.12, "N1": -1.26, "N2": -1.35}, "mean_basin_volumes_Å3": {"C": 10.1, "H": 6.1, "O": 16.4, "N": 15.3, "Br": 39.0}}, "ground_state": {"method": "r²SCAN+rVV10", "program": "our DFT code", "energy_above_hull_meV_per_atom": 230, "magnetic_order": "none"}, "notes_on_the_results": {"notes": ["The basins leave out 3% of the cell, where the density is under 0.001 electrons per bohr³.", "The remaining notes are on the crystal's structure and ground state.", "Its volume ends 7% smaller than in the measured structure from which it began. The calculation leaves out thermal and zero-point expansion."]}, "run_times": {"this_property": ["Our DFT code, r²SCAN+rVV10 single point with Bader charges (64 atoms, 75 k-points): 37 s on 16 vCPUs (AMD EPYC)."]}}